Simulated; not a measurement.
{"formula": "Ni5Ge", "space_group": "C2/m", "property": "surface energy and work function", "of": {"face": "(1 0 0)", "terminations": ["NiGe, with 2 Ni at 1.23 Å beneath it as cut", "2 Ni, with 2 Ni at 1.24 Å beneath it as cut"]}, "method": {"name": "r²SCAN on a slab", "program": "dft", "known_error": "In our r²SCAN tests on four faces of Fe and Ni, work functions were 0.25 to 1.0 eV too low, and Fe's mean surface energy matched measurement; other magnets' are untested."}, "notes": ["The slab was started in the crystal's magnetic order, and no other was tried at the face.", "The surface stress is rough: in our test on one face of a metal, it went from 0.8 to 1.9 N/m with the mesh and the thickness.", "The moments are sizes, for each element's outermost atoms, however deep those lie. Each is within a sphere whose radius is about 0.4 of its atom's shortest bond, so a change in that bond at the face changes the value by that alone.", "The cut breaks 39.8 Ni–Ni (2.47 to 2.50 Å) and 28.4 Ni–Ge (2.46 to 2.51 Å) bonds per nm², for the two new faces together.", "The slab's two sides differ, so its energy and stress are their means, and any pair of numbers is in the order of the terminations.", "The slab is bare and stoichiometric. A learned potential (PET-OMat) chose its cut and starting positions, from which r²SCAN relaxed it, with its middle held. A reconstruction may have been missed, and no other thickness was tried.", "The remaining notes are on the crystal's structure and ground state.", "r²SCAN can give a metal moments that are too large, or that the real one lacks, and can choose the wrong order."], "structure": {"cell": {"a": 7.762, "b": 3.553, "c": 4.955, "beta": 107.41}, "sites": [["Ni", "2a", 0, 0, 0], ["Ni", "4i", 0.3324, 0, 0.6681], ["Ni", "4i", 0.3344, 0, 0.1627], ["Ge", "2c", 0, 0, 0.5]], "relaxed_in": "r²SCAN", "starting_structure": "a calculated one from the Alexandria database", "slab": {"atoms": 18, "thickness_A": 11.1, "surface_cell": {"a": 3.55, "b": 4.96, "gamma": 90.0}}}, "values": {"mean_surface_energy_J_per_m2": 2.11, "work_function_eV": [4.63, 4.44], "mean_tensile_surface_stress_averaged_over_directions_N_per_m": 2.2, "outer_atoms_move_out_from_slab_middle_A": [{"Ge": -0.08, "Ni": -0.08}, {"Ni": -0.11}], "moment_within_spheres_of_topmost_atoms_μB": [{"Ni": 0.49}, {"Ni": 0.86}], "their_moment_within_spheres_in_the_crystal_μB": [{"Ni": 0.5}, {"Ni": 0.4}]}, "ground_state": {"method": "r²SCAN", "program": "dft", "energy_above_hull_meV_per_atom": 42, "magnetic_order": "ferromagnetic"}, "notes_on_the_results": {"notes": ["Another cut of this face gives 2.14 J/m²."]}, "run_times": {"this_property": ["The learned potential PET-OMat, first guess at the structure, which DFT may not use (6 atoms): 11 s on 4 vCPUs (AMD EPYC).", "The learned potential PET-OMat, screening and relaxations of candidate slabs, 3 runs (at most 96 atoms): from 33 s (1 face) to 1.9 min (14 faces) on 16 vCPUs, summing to 3.6 min.", "r²SCAN relaxation in a fixed cell, 5 runs (spin-polarised, cell with vacuum, 4 steps): from 56 s (18 atoms, 121 k-points) to 3.1 min (36 atoms, 48 k-points) on 16 vCPUs (AMD EPYC), summing to 10 min.", "r²SCAN single point, 10 runs (spin-polarised): from 37 s (6 atoms, 3,584 k-points) to 4.0 min (36 atoms, 88 k-points, cell with vacuum) on 16 vCPUs (AMD EPYC), summing to 20 min.", "Together these used 9.0 vCPU-hours.", "These runs were for 5 cuts of its faces together."]}}